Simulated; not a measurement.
{"formula": "MnSc2TeO8", "space_group": "Cmmm", "property": "electronic permittivity and Born charges", "method": {"name": "HSE06 perturbation theory, with the ions held, on the structure from r²SCAN+U (U = 1.7 eV on Mn), in its magnetic order and averaged over that order's domains", "program": "dft", "known_error": "In our tests of HSE06 on 15 magnetic insulators, beside four in which it gave no value or didn't finish, the electronic permittivity was typically 6% from the measured one, and no crystal's mean error was much over 10%, except in two compounds of Eu, whose values were 20 and 51% too high."}, "notes": ["The indices and the reflectance, at normal incidence, hold well below the gap and above the vibrations, and the polarisability is by Clausius and Mossotti's relation. A single permittivity is a mean over directions, and the single index and the reflectance follow from the mean electronic permittivity. The principal indices are listed lowest first, and the birefringence is their spread.", "Tensors have x along a and y in the plane of a and b, and a Born tensor is that of the atom at its site's listed position, with a row for each direction of the field. An element's sites are numbered in the structure's order.", "The structure's stability wasn't tested in HSE06.", "The values leave out spin–orbit coupling.", "The remaining notes are on the crystal's structure and ground state.", "In our tests on oxides, the gap in r²SCAN with a U missed measured ones by 0.5 eV on average, and was about as often too wide as too narrow.", "r²SCAN+U can choose the wrong magnetic order, or give one to a crystal that really has none."], "caution": "Some of these results are doubtful; see the notes after them.", "structure": {"cell": {"a": 6.496, "b": 6.805, "c": 6.109}, "sites": [["Mn", "2a", 0, 0, 0], ["Sc", "4l", 0, 0.5, 0.2407], ["Te", "2d", 0, 0, 0.5], ["O", "4g", 0.2872, 0, 0], ["O", "4h", 0.2918, 0, 0.5], ["O", "8n", 0, 0.1818, 0.2528]], "relaxed_in": "r²SCAN+U (U = 1.7 eV on Mn)", "starting_structure": "a calculated one from the Alexandria database"}, "values": {"electronic_permittivity": 4.81, "refractive_index": 2.19, "principal_refractive_indices": [1.958, 2.245, 2.355], "birefringence": 0.397, "reflectance_below_the_gap": 0.14, "electronic_polarisability_Å3_per_formula_unit": 18.0, "electronic_permittivity_tensor": [[5.04, 0, 0], [0, 3.83, 0], [0, 0, 5.55]], "born_charges_e": [{"site": "Mn", "mean": 4.45, "tensor": [[5.64, 0, 0], [0, 2.44, 0], [0, 0, 5.25]]}, {"site": "Sc", "mean": 4.29, "tensor": [[4.68, 0, 0], [0, 4.15, 0], [0, 0, 4.05]]}, {"site": "Te", "mean": 5.73, "tensor": [[5.81, 0, 0], [0, 3.4, 0], [0, 0, 7.97]]}, {"site": "O1", "mean": -2.66, "tensor": [[-4.85, 0, 0], [0, -1.08, 0], [0, 0, -2.06]]}, {"site": "O2", "mean": -2.44, "tensor": [[-3.4, 0, 0], [0, -1.26, 0], [0, 0, -2.67]]}, {"site": "O3", "mean": -2.14, "tensor": [[-1.08, 0, 0], [0, -2.37, -0.13], [0, -0.47, -2.96]]}]}, "ground_state": {"method": "r²SCAN+U", "program": "dft", "energy_above_hull_meV_per_atom": 66, "magnetic_order": "antiferromagnetic"}, "notes_on_the_results": {"notes": ["Where the gap without exact exchange is narrow or closed, as it is here, HSE06's electronic permittivity can be far off."]}, "run_times": {"this_property": ["HSE06 single point (24 atoms, 30 k-points, spin-polarised): 29 s on 16 vCPUs (AMD EPYC).", "HSE06 DFPT permittivity and Born charges with their ground state (24 atoms, 30 k-points, further k-points of its own for the field's response, spin-polarised): 7.0 min on 32 vCPUs (AMD EPYC).", "Together these used 3.9 vCPU-hours."]}}